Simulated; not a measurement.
{"formula": "Cu2HgGeS4", "space_group": "Pmn2_1", "property": "self-trapping of a carrier as a small polaron", "of": {"carrier": "hole"}, "method": {"name": "r²SCAN supercell at one k-point, searched from several distortions in PBEsol, with the carrier's self-interaction avoided by taking its energy from an orbital of the distorted, neutral cell and its forces from a run with a twentieth of it", "program": "VASP 6.6.1, with our DFT code for the permittivities", "known_error": "In 34 cases in oxides and halides, of which only three were free holes, it agreed with measurement on whether a carrier traps itself."}, "notes": ["A starting distortion around a single atom was calculated for Cu and S, and for no other element.", "Only a few of the crystal's bonds and sites were distorted, so a trap elsewhere isn't ruled out.", "The values leave out spin–orbit coupling.", "The remaining notes are on the crystal's structure and ground state.", "r²SCAN puts Cu's and Ag's filled d levels too high, so such a compound's gap is typically 0.6 to 1.1 eV too narrow, and can close."], "caution": "Some of these results are doubtful; see the notes after them.", "structure": {"cell": {"a": 7.704, "b": 6.544, "c": 6.316}, "sites": [["Cu", "4b", 0.2495, 0.1698, 0], ["Hg", "2a", 0, 0.3448, 0.4947], ["Ge", "2a", 0, 0.6776, 0.0033], ["S", "2a", 0, 0.3432, 0.091], ["S", "2a", 0, 0.7088, 0.6479], ["S", "4b", 0.2297, 0.8446, 0.1382]], "relaxed_in": "r²SCAN", "starting_structure": "a calculated one from the Materials Project"}, "values": {"trapping_energy_eV": 0.0}, "ground_state": {"method": "r²SCAN", "program": "our DFT code", "energy_above_hull_meV_per_atom": 1, "magnetic_order": "none"}, "notes_on_the_results": {"notes": ["The supercell has 64 atoms, and its images lie 11.9 Å apart. In that cell, at one mean-value k-point, away from Γ, VASP relaxed eight starting distortions with PBEsol, in which none bound the hole, and then the likeliest of them with r²SCAN. In r²SCAN, at that k-point, the undistorted cell's highest filled orbital is 66% on Cu and 31% on S, counting only what lies within spheres about the atoms.", "No self-trapped hole was found. From the likeliest starting structure it spread too far to count as localised in both functionals, even when the forces that it exerts on the atoms were artificially increased. So the trapping energy is given as 0. A large polaron, wider than the cell, isn't ruled out.", "Another form of this crystal is 2 meV per atom lower, so this one may be unstable to a distortion that this supercell can't hold."]}, "run_times": {"this_property": ["Our DFT code, r²SCAN single point (16 atoms, 36 k-points): 14 s on 4 vCPUs (AMD EPYC).", "Our DFT code, r²SCAN DFPT permittivity and Born charges with their ground state (16 atoms, 36 k-points): 5.1 min on 16 vCPUs (AMD EPYC).", "Our DFT code, r²SCAN DFPT Γ-point phonons with their ground state (16 atoms, 36 k-points): 39 min on 16 vCPUs (AMD EPYC)."]}}